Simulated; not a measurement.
{"formula": "FrAl(SO4)2", "space_group": "P-3", "property": "band gap", "method": {"name": "HSE06, without phonons or spin–orbit coupling, but for the values that name the coupling", "program": "dft"}, "notes": ["The change that spin–orbit coupling makes to the gap is from HSE06 made self-consistent with it.", "The remaining notes are on the crystal's structure and ground state.", "Nearly all the compounds of Fr from which the hull is built are copies of like elements' compounds, so a missing competing phase is likelier than usual."], "values": {"band_gap_eV": 7.39, "gap_type": "indirect", "valence_top_at": "A", "conduction_bottom_at": "Γ", "least_direct_gap_eV": 7.5, "least_direct_gap_at": "Γ", "band_gap_with_spin_orbit_eV": 7.35, "least_direct_gap_with_spin_orbit_eV": 7.5}, "structure": {"cell": {"a": 4.796, "c": 9.085}, "sites": [["Fr", "1a", 0, 0, 0], ["Al", "1b", 0, 0, 0.5], ["S", "2d", "1/3", "2/3", 0.3241], ["O", "2d", "1/3", "2/3", 0.1642], ["O", "6g", 0.0764, 0.35, 0.3784]], "relaxed_in": "r²SCAN", "starting_structure": "a guess, made by putting other elements into another crystal's structure, with its cell estimated from like compounds, by learned potentials and a fit to DFT's volumes"}, "ground_state": {"method": "r²SCAN", "program": "dft", "energy_above_hull_meV_per_atom": 0, "band_gap_eV": 6.28, "band_gap_with_spin_orbit_eV": 6.25, "magnetic_order": "none"}, "notes_on_the_results": {"on_the_method": {"known_error": "In our tests on 19 crystals other than halides to which it gave over 6 eV, HSE06 missed the measured gap, mostly an edge of absorption, by 0.65 eV on average, and was usually too narrow."}}, "run_times": {"this_property": ["HSE06 single point (12 atoms, 32 k-points): 7 s on 16 vCPUs (AMD EPYC).", "HSE06+SOC single point (12 atoms, 32 k-points): 13 min on 16 vCPUs (Intel Xeon).", "Together these used 3.5 vCPU-hours."]}}